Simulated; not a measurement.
{"formula": "Na2Hg3S4", "space_group": "Pbca", "property": "Bader charges", "method": {"name": "r²SCAN, with Bader's analysis of the density", "program": "our DFT code", "known_error": "In our tests on over 100 crystals, our DFT code's and VASP's mean charges of an element differed by 0.01 e in the median, and by about 0.3 e at most, in perchlorates, where our DFT code's match a calculation with all the electrons."}, "notes": ["A Bader charge is not an oxidation state: in a salt it's usually smaller, and in an alloy it also counts how the atoms share the space.", "Our own script averages the atoms' charges, and gives any maximum of the density on a bond between two like atoms of a non-metal or metalloid to those atoms.", "The values leave out spin–orbit coupling.", "The remaining notes are on the crystal's structure and ground state.", "The gap in r²SCAN is typically 20 to 30% too narrow, by our tests."], "structure": {"cell": {"a": 7.444, "b": 14.014, "c": 8.293}, "sites": [["Na", "8c", 0.0664, 0.108, 0.3813], ["Hg", "4a", 0, 0, 0], ["Hg", "8c", 0.2325, 0.6917, 0.7273], ["S", "8c", 0.0104, 0.7317, 0.3984], ["S", "8c", 0.2372, 0.0154, 0.6554]], "relaxed_in": "r²SCAN", "starting_structure": "a calculated one from the Materials Project"}, "values": {"mean_charges_e": {"Na": 0.87, "Hg": 0.51, "S": -0.82}, "mean_basin_volumes_Å3": {"Na": 9.8, "Hg": 25.4, "S": 30.2}}, "ground_state": {"method": "r²SCAN", "program": "our DFT code", "energy_above_hull_meV_per_atom": 0, "magnetic_order": "none"}, "run_times": {"this_property": ["Our DFT code, r²SCAN single point with Bader charges (36 atoms, 48 k-points): 31 s on 16 vCPUs (AMD EPYC)."]}}